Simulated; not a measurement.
{"material": "amorphous Al₀.₈Lu₀.₂O₁.₅ on 4H-SiC", "family": "amorphous insulators on GaN and silicon carbide", "design": {"channel": "4H-SiC", "host": "Al", "guest": "Lu", "share": 0.2, "nitrogen": 0}, "what": "one periodic stack of amorphous Al₀.₈Lu₀.₂O₁.₅ and 4H-SiC(0001), with two interfaces", "formula": "Al35Lu9C120H24O78Si120", "method": "Quenched from the melt with the learned potential PET-MAD, and partly relaxed in r²SCAN with the channel's inner planes held. The barriers use this stack's line-up, HSE06 edges for the channel, and dielectric-dependent PBE0 edges for the vibrating glass. The channel is two mirrored halves, whose backs are capped with hydrogen and face each other across a gap.", "check_against_measurements": {"summary": "Barriers for holes were compared with 18 photoemission values from three groups, mostly of simple oxides on GaN. A change of insulator within one group's values was 0.63 eV off, against 1.03 eV for predicting no change, but among the metal oxides alone it was hardly better than predicting no change. Barriers for electrons failed the same check (1.6 eV off, no better than no change), and oxynitrides, the interface's own dipole and the other properties are unchecked.", "properties": {"barrier for holes": {"bar": "missed, with an error in a change of 0.63 eV, where 0.5 was allowed and predicting no change gives 1.03", "least_change_taken_as_resolved": "0.65 eV"}}, "failed": {"barrier for electrons": "an error in a change of 1.63 eV, against a bar of 0.50 and 1.60 for predicting no change"}}, "known_limit": "Against 12 measured cases on GaN and SiC, ten of this method's conduction edges were within about 0.8 eV, as often high as low. MgO's was about 3 eV too low, and that of an oxide of Al and Ti 1.5 eV too high. So a change in the barrier for electrons between insulators was no better than predicting none.", "caveats": ["By our own rule, a cell is partly crystallised if its cations' strongest Bragg peak is over half a perfect crystal's. Glassy ones have 0.15 to 0.4 of it, and some lie between.", "The hybrid's gaps of these glasses can miss those of real films by about 2 eV either way. Silica's is 9.9 eV against a measured 8.9 (Afanas'ev and Stesmans, 2000), and MgO's barriers on GaN are 2.3 eV for holes and 0.1 for electrons, against a measured 1.2 and 2.8 (Supardan and colleagues, 2019)."], "against_photoemission": "This very pair wasn't compared. In the check's Al₂O₃ on 4H-SiC, the insulator's conduction edge over the channel's valence edge is 0.82 eV below one group's measured value, and the barrier for holes is 0.71 eV above one group's measured value. This design may miss by another amount.", "quench_ps": 13.8, "partly_crystallised": false, "strongest_bragg_peak_of_the_cations": 0.176, "barriers_ev": {"electrons": 1.199, "holes": 2.559}, "r2scan_gap_at_one_k_point_ev": 2.798, "largest_force_left_ev_angstrom": 0.134, "structure_from_learned_potential": {"lattice_angstrom": [[9.228, 5.328, 0.0], [-9.228, 5.328, 0.0], [0.0, 0.0, 44.757]], "sites_fractional": [["Si", 0.0031, 0.5096, 0.6107], ["Si", 0.1693, 0.8413, 0.6091], ["Si", 0.0023, 0.0084, 0.6129], ["Si", 0.1699, 0.3429, 0.6132], ["Si", 0.3375, 0.6777, 0.6145], ["Si", 0.3361, 0.1776, 0.6119], ["Si", 0.5034, 0.5056, 0.6133], ["Si", 0.6703, 0.8428, 0.6127], ["Si", 0.4994, 0.0083, 0.6128], ["Si", 0.6701, 0.3412, 0.6128], ["Si", 0.8373, 0.6733, 0.613], ["Si", 0.8355, 0.1745, 0.6124], ["C", 0.1714, 0.6741, 0.5975], ["C", 0.3348, 0.0098, 0.5978], ["C", 0.1693, 0.1755, 0.5988], ["C", 0.3374, 0.5086, 0.5999], ["C", 0.5024, 0.8415, 0.599], ["C", 0.5027, 0.3403, 0.5984], ["C", 0.6695, 0.6727, 0.5998], ["C", 0.836, 0.008, 0.5983], ["C", 0.6684, 0.1727, 0.599], ["C", 0.835, 0.5071, 0.5978], ["C", 0.0004, 0.8395, 0.598], ["C", 0.0026, 0.3405, 0.5986], ["Si", 0.1679, 0.6676, 0.5557], ["Si", 0.3338, 0.0019, 0.5556], ["Si", 0.1671, 0.1682, 0.5563], ["Si", 0.3341, 0.5016, 0.5568], ["Si", 0.5002, 0.8346, 0.5566], ["Si", 0.5003, 0.3345, 0.5561], ["Si", 0.667, 0.6674, 0.5566], ["Si", 0.8336, 0.0014, 0.5562], ["Si", 0.667, 0.1674, 0.5564], ["Si", 0.8333, 0.5012, 0.5559], ["Si", 0.9993, 0.834, 0.5558], ["Si", 0.0003, 0.3341, 0.5561], ["C", 0.1667, 0.5, 0.5421], ["C", 0.3333, 0.8333, 0.5421], ["C", 0.1667, 1.0, 0.5421], ["C", 0.3333, 0.3333, 0.5421], ["C", 0.5, 0.6667, 0.5421], ["C", 0.5, 0.1667, 0.5421], ["C", 0.6667, 0.5, 0.5421], ["C", 0.8333, 0.8333, 0.5421], ["C", 0.6667, 1.0, 0.5421], ["C", 0.8333, 0.3333, 0.5421], ["C", 0.0, 0.6667, 0.5421], ["C", 0.0, 0.1667, 0.5421], ["Si", 0.1667, 0.5, 0.4998], ["Si", 0.3333, 0.8333, 0.4998], ["Si", 0.1667, 1.0, 0.4998], ["Si", 0.3333, 0.3333, 0.4998], ["Si", 0.5, 0.6667, 0.4998], ["Si", 0.5, 0.1667, 0.4998], ["Si", 0.6667, 0.5, 0.4998], ["Si", 0.8333, 0.8333, 0.4998], ["Si", 0.6667, 1.0, 0.4998], ["Si", 0.8333, 0.3333, 0.4998], ["Si", 0.0, 0.6667, 0.4998], ["Si", 0.0, 0.1667, 0.4998], ["C", 0.1667, 0.6667, 0.4857], ["C", 0.3333, 0.0, 0.4857], ["C", 0.1667, 0.1667, 0.4857], ["C", 0.3333, 0.5, 0.4857], ["C", 0.5, 0.8333, 0.4857], ["C", 0.5, 0.3333, 0.4857], ["C", 0.6667, 0.6667, 0.4857], ["C", 0.8333, 0.0, 0.4857], ["C", 0.6667, 0.1667, 0.4857], ["C", 0.8333, 0.5, 0.4857], ["C", 0.0, 0.8333, 0.4857], ["C", 0.0, 0.3333, 0.4857], ["Si", 0.1667, 0.6667, 0.4435], ["Si", 0.3333, 0.0, 0.4435], ["Si", 0.1667, 0.1667, 0.4435], ["Si", 0.3333, 0.5, 0.4435], ["Si", 0.5, 0.8333, 0.4435], ["Si", 0.5, 0.3333, 0.4435], ["Si", 0.6667, 0.6667, 0.4435], ["Si", 0.8333, 0.0, 0.4435], ["Si", 0.6667, 0.1667, 0.4435], ["Si", 0.8333, 0.5, 0.4435], ["Si", 0.0, 0.8333, 0.4435], ["Si", 0.0, 0.3333, 0.4435], ["C", 1.0, 0.5, 0.4296], ["C", 0.1667, 0.8333, 0.4296], ["C", 0.0, 0.0, 0.4296], ["C", 0.1667, 0.3333, 0.4296], ["C", 0.3333, 0.6667, 0.4296], ["C", 0.3333, 0.1667, 0.4296], ["C", 0.5, 0.5, 0.4296], ["C", 0.6667, 0.8333, 0.4296], ["C", 0.5, 1.0, 0.4296], ["C", 0.6667, 0.3333, 0.4296], ["C", 0.8333, 0.6667, 0.4296], ["C", 0.8333, 0.1667, 0.4296], ["Si", 1.0, 0.5, 0.3873], ["Si", 0.1667, 0.8333, 0.3873], ["Si", 0.0, 0.0, 0.3873], ["Si", 0.1667, 0.3333, 0.3873], ["Si", 0.3333, 0.6667, 0.3873], ["Si", 0.3333, 0.1667, 0.3873], ["Si", 0.5, 0.5, 0.3873], ["Si", 0.6667, 0.8333, 0.3873], ["Si", 0.5, 1.0, 0.3873], ["Si", 0.6667, 0.3333, 0.3873], ["Si", 0.8333, 0.6667, 0.3873], ["Si", 0.8333, 0.1667, 0.3873], ["C", 0.1667, 0.6667, 0.3732], ["C", 0.3333, 0.0, 0.3732], ["C", 0.1667, 0.1667, 0.3732], ["C", 0.3333, 0.5, 0.3732], ["C", 0.5, 0.8333, 0.3732], ["C", 0.5, 0.3333, 0.3732], ["C", 0.6667, 0.6667, 0.3732], ["C", 0.8333, 0.0, 0.3732], ["C", 0.6667, 0.1667, 0.3732], ["C", 0.8333, 0.5, 0.3732], ["C", 0.0, 0.8333, 0.3732], ["C", 0.0, 0.3333, 0.3732], ["H", 0.1667, 0.6667, 0.3493], ["H", 0.3333, 0.0, 0.3493], ["H", 0.1667, 0.1667, 0.3493], ["H", 0.3333, 0.5, 0.3493], ["H", 0.5, 0.8333, 0.3493], ["H", 0.5, 0.3333, 0.3493], ["H", 0.6667, 0.6667, 0.3493], ["H", 0.8333, 0.0, 0.3493], ["H", 0.6667, 0.1667, 0.3493], ["H", 0.8333, 0.5, 0.3493], ["H", 0.0, 0.8333, 0.3493], ["H", 0.0, 0.3333, 0.3493], ["Si", 0.9901, 0.494, 0.9985], ["Si", 0.1635, 0.8384, 0.9991], ["Si", 0.9953, 0.9975, 0.001], ["Si", 0.1637, 0.332, 0.0023], ["Si", 0.3313, 0.663, 1.0], ["Si", 0.3355, 0.1698, 0.0009], ["Si", 0.4916, 0.4973, 0.9985], ["Si", 0.6652, 0.8397, 0.9997], ["Si", 0.4906, 0.9956, 0.9993], ["Si", 0.6619, 0.3372, 0.9998], ["Si", 0.8318, 0.6679, 0.0004], ["Si", 0.8323, 0.166, 0.0018], ["C", 0.1615, 0.6658, 0.011], ["C", 0.33, 0.0001, 0.0144], ["C", 0.1644, 0.1643, 0.0139], ["C", 0.3299, 0.4987, 0.015], ["C", 0.4968, 0.8331, 0.0141], ["C", 0.4979, 0.3363, 0.0147], ["C", 0.6623, 0.6679, 0.0118], ["C", 0.8309, 0.9994, 0.0152], ["C", 0.6614, 0.1658, 0.0121], ["C", 0.8303, 0.5002, 0.0141], ["C", 0.9975, 0.8331, 0.0146], ["C", 0.9972, 0.3344, 0.0149], ["Si", 0.1654, 0.6664, 0.0553], ["Si", 0.3329, 0.9998, 0.0564], ["Si", 0.1664, 0.166, 0.0564], ["Si", 0.3333, 0.5, 0.0566], ["Si", 0.4997, 0.8334, 0.0562], ["Si", 0.4998, 0.3342, 0.0564], ["Si", 0.6655, 0.6668, 0.0555], ["Si", 0.8327, 0.9994, 0.0569], ["Si", 0.6652, 0.1664, 0.0557], ["Si", 0.8331, 0.5, 0.0563], ["Si", 0.9999, 0.8332, 0.0565], ["Si", 0.9997, 0.3342, 0.0567], ["C", 0.1667, 0.5, 0.0702], ["C", 0.3333, 0.8333, 0.0702], ["C", 0.1667, 1.0, 0.0702], ["C", 0.3333, 0.3333, 0.0702], ["C", 0.5, 0.6667, 0.0702], ["C", 0.5, 0.1667, 0.0702], ["C", 0.6667, 0.5, 0.0702], ["C", 0.8333, 0.8333, 0.0702], ["C", 0.6667, 1.0, 0.0702], ["C", 0.8333, 0.3333, 0.0702], ["C", 0.0, 0.6667, 0.0702], ["C", 0.0, 0.1667, 0.0702], ["Si", 0.1667, 0.5, 0.1125], ["Si", 0.3333, 0.8333, 0.1125], ["Si", 0.1667, 1.0, 0.1125], ["Si", 0.3333, 0.3333, 0.1125], ["Si", 0.5, 0.6667, 0.1125], ["Si", 0.5, 0.1667, 0.1125], ["Si", 0.6667, 0.5, 0.1125], ["Si", 0.8333, 0.8333, 0.1125], ["Si", 0.6667, 1.0, 0.1125], ["Si", 0.8333, 0.3333, 0.1125], ["Si", 0.0, 0.6667, 0.1125], ["Si", 0.0, 0.1667, 0.1125], ["C", 0.1667, 0.6667, 0.1266], ["C", 0.3333, 0.0, 0.1266], ["C", 0.1667, 0.1667, 0.1266], ["C", 0.3333, 0.5, 0.1266], ["C", 0.5, 0.8333, 0.1266], ["C", 0.5, 0.3333, 0.1266], ["C", 0.6667, 0.6667, 0.1266], ["C", 0.8333, 0.0, 0.1266], ["C", 0.6667, 0.1667, 0.1266], ["C", 0.8333, 0.5, 0.1266], ["C", 0.0, 0.8333, 0.1266], ["C", 0.0, 0.3333, 0.1266], ["Si", 0.1667, 0.6667, 0.1688], ["Si", 0.3333, 0.0, 0.1688], ["Si", 0.1667, 0.1667, 0.1688], ["Si", 0.3333, 0.5, 0.1688], ["Si", 0.5, 0.8333, 0.1688], ["Si", 0.5, 0.3333, 0.1688], ["Si", 0.6667, 0.6667, 0.1688], ["Si", 0.8333, 0.0, 0.1688], ["Si", 0.6667, 0.1667, 0.1688], ["Si", 0.8333, 0.5, 0.1688], ["Si", 0.0, 0.8333, 0.1688], ["Si", 0.0, 0.3333, 0.1688], ["C", 1.0, 0.5, 0.1827], ["C", 0.1667, 0.8333, 0.1827], ["C", 0.0, 0.0, 0.1827], ["C", 0.1667, 0.3333, 0.1827], ["C", 0.3333, 0.6667, 0.1827], ["C", 0.3333, 0.1667, 0.1827], ["C", 0.5, 0.5, 0.1827], ["C", 0.6667, 0.8333, 0.1827], ["C", 0.5, 1.0, 0.1827], ["C", 0.6667, 0.3333, 0.1827], ["C", 0.8333, 0.6667, 0.1827], ["C", 0.8333, 0.1667, 0.1827], ["Si", 1.0, 0.5, 0.225], ["Si", 0.1667, 0.8333, 0.225], ["Si", 0.0, 0.0, 0.225], ["Si", 0.1667, 0.3333, 0.225], ["Si", 0.3333, 0.6667, 0.225], ["Si", 0.3333, 0.1667, 0.225], ["Si", 0.5, 0.5, 0.225], ["Si", 0.6667, 0.8333, 0.225], ["Si", 0.5, 1.0, 0.225], ["Si", 0.6667, 0.3333, 0.225], ["Si", 0.8333, 0.6667, 0.225], ["Si", 0.8333, 0.1667, 0.225], ["C", 0.1667, 0.6667, 0.2391], ["C", 0.3333, 0.0, 0.2391], ["C", 0.1667, 0.1667, 0.2391], ["C", 0.3333, 0.5, 0.2391], ["C", 0.5, 0.8333, 0.2391], ["C", 0.5, 0.3333, 0.2391], ["C", 0.6667, 0.6667, 0.2391], ["C", 0.8333, 0.0, 0.2391], ["C", 0.6667, 0.1667, 0.2391], ["C", 0.8333, 0.5, 0.2391], ["C", 0.0, 0.8333, 0.2391], ["C", 0.0, 0.3333, 0.2391], ["H", 0.1667, 0.6667, 0.263], ["H", 0.3333, 0.0, 0.263], ["H", 0.1667, 0.1667, 0.263], ["H", 0.3333, 0.5, 0.263], ["H", 0.5, 0.8333, 0.263], ["H", 0.5, 0.3333, 0.263], ["H", 0.6667, 0.6667, 0.263], ["H", 0.8333, 0.0, 0.263], ["H", 0.6667, 0.1667, 0.263], ["H", 0.8333, 0.5, 0.263], ["H", 0.0, 0.8333, 0.263], ["H", 0.0, 0.3333, 0.263], ["Al", 0.4678, 0.11, 0.8777], ["O", 0.645, 0.1487, 0.7046], ["O", 0.0564, 0.6899, 0.7012], ["Al", 0.6214, 0.5618, 0.7896], ["Al", 0.1182, 0.7016, 0.8357], ["Al", 0.0064, 0.3223, 0.9437], ["Lu", 0.0045, 0.2981, 0.88], ["O", 0.3421, 0.903, 0.6967], ["O", 0.6149, 0.4274, 0.8136], ["O", 0.5754, 0.0277, 0.7556], ["Lu", 0.2993, 0.5336, 0.8105], ["O", 0.1524, 0.991, 0.9159], ["O", 0.4966, 0.9697, 0.8641], ["O", 0.3984, 0.6438, 0.8544], ["Lu", 0.7379, 0.3624, 0.6914], ["O", 0.1624, 0.8697, 0.9625], ["O", 0.5912, 0.9597, 0.8104], ["Lu", 0.9752, 0.3962, 0.7841], ["O", 0.8413, 0.8897, 0.6999], ["O", 0.4541, 0.1358, 0.9159], ["Al", 0.8875, 0.6549, 0.7448], ["Al", 0.3443, 0.5477, 0.7388], ["O", 0.0048, 0.0153, 0.6485], ["Al", 0.1527, 0.0144, 0.7623], ["O", 0.9261, 0.1654, 0.9173], ["O", 0.8834, 0.2022, 0.7549], ["Al", 0.8235, 0.5172, 0.9404], ["Al", 0.395, 0.7853, 0.8761], ["O", 0.1543, 0.4334, 0.9179], ["O", 0.3563, 0.1753, 0.9645], ["Al", 0.8485, 0.009, 0.9412], ["O", 0.3147, 0.0026, 0.7473], ["O", 0.3038, 0.0816, 0.8608], ["Al", 0.1544, 0.078, 0.8808], ["O", 0.1706, 0.9972, 0.6924], ["Al", 0.0198, 0.6839, 0.6629], ["O", 0.1431, 0.2231, 0.8643], ["O", 0.4654, 0.4772, 0.9624], ["O", 0.6778, 0.8487, 0.6489], ["O", 0.7871, 0.6585, 0.7742], ["O", 0.2314, 0.8535, 0.8154], ["Lu", 0.3952, 0.886, 0.7815], ["Al", 0.0321, 0.6281, 0.8887], ["O", 0.9965, 0.174, 0.6968], ["O", 0.4225, 0.4721, 0.7076], ["O", 0.6967, 0.6398, 0.8726], ["O", 0.9543, 0.6479, 0.8539], ["Al", 0.038, 0.2281, 0.7359], ["O", 0.1444, 0.4185, 0.7432], ["O", 0.1581, 0.3319, 0.9657], ["O", 0.4752, 0.4959, 0.7622], ["O", 0.5719, 0.2936, 0.7549], ["O", 0.9748, 0.9792, 0.9643], ["Al", 0.4863, 0.8233, 0.9467], ["Al", 0.5944, 0.2752, 0.7942], ["O", 0.4491, 0.1102, 0.805], ["Al", 0.5122, 0.1246, 0.7323], ["O", 0.2712, 0.6326, 0.7133], ["O", 0.4717, 0.7917, 0.9099], ["O", 0.0073, 0.5261, 0.6471], ["Al", 0.6626, 0.1062, 0.8401], ["Al", 0.6887, 0.8682, 0.8152], ["Lu", 0.7223, 0.01, 0.6862], ["O", 0.9667, 0.5402, 0.7504], ["O", 0.9207, 0.4408, 0.8892], ["Al", 0.4116, 0.3473, 0.6756], ["O", 0.1657, 0.3478, 0.6501], ["Al", 0.5733, 0.671, 0.8545], ["O", 0.5071, 0.4974, 0.6507], ["Al", 0.5105, 0.3266, 0.9332], ["Al", 0.0081, 0.3073, 0.6702], ["O", 0.6803, 0.4401, 0.9133], ["Al", 0.3023, 0.4262, 0.9366], ["Al", 0.3173, 0.0051, 0.6665], ["O", 0.8487, 0.6719, 0.9639], ["O", 0.9964, 0.945, 0.861], ["Lu", 0.6669, 0.6927, 0.6835], ["O", 0.6727, 0.3509, 0.6486], ["O", 0.4773, 0.013, 0.6488], ["O", 0.9592, 0.3971, 0.6968], ["O", 0.1584, 0.0538, 0.8007], ["O", 0.4591, 0.9655, 0.9625], ["O", 0.353, 0.6622, 0.9639], ["O", 0.3581, 0.6674, 0.7716], ["Al", 0.8296, 0.8326, 0.8777], ["O", 0.1255, 0.1355, 0.7432], ["O", 0.5821, 0.6725, 0.8135], ["Al", 0.2831, 0.035, 0.8225], ["O", 0.9684, 0.6792, 0.919], ["O", 0.7247, 0.5486, 0.7168], ["O", 0.5517, 0.8003, 0.6999], ["O", 0.118, 0.5622, 0.8161], ["O", 0.6244, 0.2356, 0.8583], ["O", 0.8569, 0.1646, 0.9659], ["Al", 0.1821, 0.8734, 0.7174], ["Al", 0.534, 0.4182, 0.732], ["O", 0.3701, 0.3399, 0.9146], ["O", 0.207, 0.7256, 0.8729], ["O", 0.845, 0.1868, 0.6498], ["O", 0.9577, 0.4599, 0.961], ["O", 0.8272, 0.9912, 0.793], ["O", 0.856, 0.6783, 0.6507], ["O", 0.3375, 0.6893, 0.6506], ["O", 0.6672, 0.8737, 0.9621], ["O", 0.047, 0.8357, 0.7462], ["O", 0.8471, 0.1592, 0.847], ["Al", 0.0802, 0.5378, 0.7205], ["O", 0.7049, 0.8619, 0.8545], ["Al", 0.3034, 0.0256, 0.9402], ["Al", 0.9916, 0.8433, 0.9373], ["Al", 0.0155, 0.016, 0.6872], ["O", 0.3413, 0.182, 0.6502], ["O", 0.1199, 0.3267, 0.8034], ["Lu", 0.7408, 0.4629, 0.8665], ["Lu", 0.0163, 0.1191, 0.8237], ["Al", 0.7342, 0.0866, 0.7774], ["O", 0.4886, 0.2786, 0.7025], ["Al", 0.3816, 0.7618, 0.6866], ["O", 0.7442, 0.2422, 0.7998], ["O", 0.8527, 0.8734, 0.9164], ["O", 0.1696, 0.8432, 0.6465], ["O", 0.6621, 0.3629, 0.9636]]}, "structure_after_r2scan": {"lattice_angstrom": [[9.228, 5.328, 0.0], [-9.228, 5.328, 0.0], [0.0, 0.0, 44.757]], "sites_fractional": [["Si", 0.0015, 0.5038, 0.6108], ["Si", 0.1687, 0.8355, 0.6091], ["Si", 0.0026, 0.0032, 0.6127], ["Si", 0.1697, 0.3378, 0.6129], ["Si", 0.3373, 0.6719, 0.6143], ["Si", 0.3351, 0.1711, 0.6119], ["Si", 0.5025, 0.4998, 0.6131], ["Si", 0.6704, 0.8373, 0.6127], ["Si", 0.4993, 0.0034, 0.6125], ["Si", 0.6692, 0.3361, 0.6124], ["Si", 0.8372, 0.6686, 0.6128], ["Si", 0.8355, 0.1693, 0.6126], ["C", 0.1707, 0.6688, 0.5976], ["C", 0.3339, 0.0042, 0.5976], ["C", 0.1691, 0.1707, 0.5986], ["C", 0.3371, 0.5039, 0.5997], ["C", 0.5027, 0.837, 0.599], ["C", 0.5015, 0.3349, 0.5982], ["C", 0.669, 0.6676, 0.5997], ["C", 0.8361, 0.0034, 0.5985], ["C", 0.6687, 0.1684, 0.5989], ["C", 0.8342, 0.5023, 0.5977], ["C", 0.0006, 0.8352, 0.5979], ["C", 0.0018, 0.3359, 0.5986], ["Si", 0.1677, 0.6668, 0.5558], ["Si", 0.3335, 0.0012, 0.5556], ["Si", 0.1672, 0.1676, 0.5563], ["Si", 0.3341, 0.501, 0.5568], ["Si", 0.5003, 0.834, 0.5567], ["Si", 0.5, 0.3336, 0.5561], ["Si", 0.667, 0.6666, 0.5566], ["Si", 0.8335, 0.0008, 0.5563], ["Si", 0.6671, 0.1667, 0.5564], ["Si", 0.8332, 0.5006, 0.5559], ["Si", 0.9994, 0.8334, 0.5559], ["Si", 0.0002, 0.3335, 0.5562], ["C", 0.1667, 0.5, 0.5421], ["C", 0.3333, 0.8333, 0.5421], ["C", 0.1667, 1.0, 0.5421], ["C", 0.3333, 0.3333, 0.5421], ["C", 0.5, 0.6667, 0.5421], ["C", 0.5, 0.1667, 0.5421], ["C", 0.6667, 0.5, 0.5421], ["C", 0.8333, 0.8333, 0.5421], ["C", 0.6667, 1.0, 0.5421], ["C", 0.8333, 0.3333, 0.5421], ["C", 0.0, 0.6667, 0.5421], ["C", 0.0, 0.1667, 0.5421], ["Si", 0.1667, 0.5, 0.4998], ["Si", 0.3333, 0.8333, 0.4998], ["Si", 0.1667, 1.0, 0.4998], ["Si", 0.3333, 0.3333, 0.4998], ["Si", 0.5, 0.6667, 0.4998], ["Si", 0.5, 0.1667, 0.4998], ["Si", 0.6667, 0.5, 0.4998], ["Si", 0.8333, 0.8333, 0.4998], ["Si", 0.6667, 1.0, 0.4998], ["Si", 0.8333, 0.3333, 0.4998], ["Si", 0.0, 0.6667, 0.4998], ["Si", 0.0, 0.1667, 0.4998], ["C", 0.1667, 0.6667, 0.4857], ["C", 0.3333, 0.0, 0.4857], ["C", 0.1667, 0.1667, 0.4857], ["C", 0.3333, 0.5, 0.4857], ["C", 0.5, 0.8333, 0.4857], ["C", 0.5, 0.3333, 0.4857], ["C", 0.6667, 0.6667, 0.4857], ["C", 0.8333, 0.0, 0.4857], ["C", 0.6667, 0.1667, 0.4857], ["C", 0.8333, 0.5, 0.4857], ["C", 0.0, 0.8333, 0.4857], ["C", 0.0, 0.3333, 0.4857], ["Si", 0.1667, 0.6667, 0.4435], ["Si", 0.3333, 0.0, 0.4435], ["Si", 0.1667, 0.1667, 0.4435], ["Si", 0.3333, 0.5, 0.4435], ["Si", 0.5, 0.8333, 0.4435], ["Si", 0.5, 0.3333, 0.4435], ["Si", 0.6667, 0.6667, 0.4435], ["Si", 0.8333, 0.0, 0.4435], ["Si", 0.6667, 0.1667, 0.4435], ["Si", 0.8333, 0.5, 0.4435], ["Si", 0.0, 0.8333, 0.4435], ["Si", 0.0, 0.3333, 0.4435], ["C", 1.0, 0.5, 0.4296], ["C", 0.1667, 0.8333, 0.4296], ["C", 0.0, 0.0, 0.4296], ["C", 0.1667, 0.3333, 0.4296], ["C", 0.3333, 0.6667, 0.4296], ["C", 0.3333, 0.1667, 0.4296], ["C", 0.5, 0.5, 0.4296], ["C", 0.6667, 0.8333, 0.4296], ["C", 0.5, 1.0, 0.4296], ["C", 0.6667, 0.3333, 0.4296], ["C", 0.8333, 0.6667, 0.4296], ["C", 0.8333, 0.1667, 0.4296], ["Si", 1.0, 0.5, 0.3873], ["Si", 0.1667, 0.8333, 0.3873], ["Si", 0.0, 0.0, 0.3873], ["Si", 0.1667, 0.3333, 0.3873], ["Si", 0.3333, 0.6667, 0.3873], ["Si", 0.3333, 0.1667, 0.3873], ["Si", 0.5, 0.5, 0.3873], ["Si", 0.6667, 0.8333, 0.3873], ["Si", 0.5, 1.0, 0.3873], ["Si", 0.6667, 0.3333, 0.3873], ["Si", 0.8333, 0.6667, 0.3873], ["Si", 0.8333, 0.1667, 0.3873], ["C", 0.1667, 0.6667, 0.3732], ["C", 0.3333, 0.0, 0.3732], ["C", 0.1667, 0.1667, 0.3732], ["C", 0.3333, 0.5, 0.3732], ["C", 0.5, 0.8333, 0.3732], ["C", 0.5, 0.3333, 0.3732], ["C", 0.6667, 0.6667, 0.3732], ["C", 0.8333, 0.0, 0.3732], ["C", 0.6667, 0.1667, 0.3732], ["C", 0.8333, 0.5, 0.3732], ["C", 0.0, 0.8333, 0.3732], ["C", 0.0, 0.3333, 0.3732], ["H", 0.1667, 0.6667, 0.3493], ["H", 0.3333, 0.0, 0.3493], ["H", 0.1667, 0.1667, 0.3493], ["H", 0.3333, 0.5, 0.3493], ["H", 0.5, 0.8333, 0.3493], ["H", 0.5, 0.3333, 0.3493], ["H", 0.6667, 0.6667, 0.3493], ["H", 0.8333, 0.0, 0.3493], ["H", 0.6667, 0.1667, 0.3493], ["H", 0.8333, 0.5, 0.3493], ["H", 0.0, 0.8333, 0.3493], ["H", 0.0, 0.3333, 0.3493], ["Si", 0.9912, 0.4908, 0.9984], ["Si", 0.1633, 0.8343, 0.9996], ["Si", 0.9961, 0.9946, 0.0008], ["Si", 0.1645, 0.3296, 0.0021], ["Si", 0.3308, 0.6612, 0.0002], ["Si", 0.3363, 0.1668, 0.0004], ["Si", 0.4911, 0.496, 0.9986], ["Si", 0.666, 0.837, 0.9997], ["Si", 0.4907, 0.9929, 0.9993], ["Si", 0.6618, 0.3343, 0.9997], ["Si", 0.8325, 0.6647, 0.0], ["Si", 0.8332, 0.1634, 0.001], ["C", 0.1611, 0.6628, 0.0114], ["C", 0.3303, 0.9976, 0.0144], ["C", 0.1655, 0.1621, 0.0136], ["C", 0.3292, 0.4969, 0.0151], ["C", 0.4977, 0.8313, 0.0141], ["C", 0.4978, 0.334, 0.0144], ["C", 0.6635, 0.6659, 0.0117], ["C", 0.8317, 0.9974, 0.0149], ["C", 0.6621, 0.1634, 0.0119], ["C", 0.8308, 0.4973, 0.0139], ["C", 0.9973, 0.8302, 0.0146], ["C", 0.9977, 0.3314, 0.0147], ["Si", 0.1651, 0.6657, 0.0553], ["Si", 0.3329, 0.9996, 0.0563], ["Si", 0.1666, 0.1656, 0.0562], ["Si", 0.3331, 0.4996, 0.0566], ["Si", 0.4998, 0.8332, 0.0562], ["Si", 0.4996, 0.3337, 0.0562], ["Si", 0.6657, 0.6665, 0.0554], ["Si", 0.8328, 0.9992, 0.0566], ["Si", 0.6653, 0.1659, 0.0555], ["Si", 0.8332, 0.4996, 0.056], ["Si", 0.9997, 0.8328, 0.0564], ["Si", 0.9996, 0.3337, 0.0565], ["C", 0.1667, 0.5, 0.0702], ["C", 0.3333, 0.8333, 0.0702], ["C", 0.1667, 1.0, 0.0702], ["C", 0.3333, 0.3333, 0.0702], ["C", 0.5, 0.6667, 0.0702], ["C", 0.5, 0.1667, 0.0702], ["C", 0.6667, 0.5, 0.0702], ["C", 0.8333, 0.8333, 0.0702], ["C", 0.6667, 1.0, 0.0702], ["C", 0.8333, 0.3333, 0.0702], ["C", 0.0, 0.6667, 0.0702], ["C", 0.0, 0.1667, 0.0702], ["Si", 0.1667, 0.5, 0.1125], ["Si", 0.3333, 0.8333, 0.1125], ["Si", 0.1667, 1.0, 0.1125], ["Si", 0.3333, 0.3333, 0.1125], ["Si", 0.5, 0.6667, 0.1125], ["Si", 0.5, 0.1667, 0.1125], ["Si", 0.6667, 0.5, 0.1125], ["Si", 0.8333, 0.8333, 0.1125], ["Si", 0.6667, 1.0, 0.1125], ["Si", 0.8333, 0.3333, 0.1125], ["Si", 0.0, 0.6667, 0.1125], ["Si", 0.0, 0.1667, 0.1125], ["C", 0.1667, 0.6667, 0.1266], ["C", 0.3333, 0.0, 0.1266], ["C", 0.1667, 0.1667, 0.1266], ["C", 0.3333, 0.5, 0.1266], ["C", 0.5, 0.8333, 0.1266], ["C", 0.5, 0.3333, 0.1266], ["C", 0.6667, 0.6667, 0.1266], ["C", 0.8333, 0.0, 0.1266], ["C", 0.6667, 0.1667, 0.1266], ["C", 0.8333, 0.5, 0.1266], ["C", 0.0, 0.8333, 0.1266], ["C", 0.0, 0.3333, 0.1266], ["Si", 0.1667, 0.6667, 0.1688], ["Si", 0.3333, 0.0, 0.1688], ["Si", 0.1667, 0.1667, 0.1688], ["Si", 0.3333, 0.5, 0.1688], ["Si", 0.5, 0.8333, 0.1688], ["Si", 0.5, 0.3333, 0.1688], ["Si", 0.6667, 0.6667, 0.1688], ["Si", 0.8333, 0.0, 0.1688], ["Si", 0.6667, 0.1667, 0.1688], ["Si", 0.8333, 0.5, 0.1688], ["Si", 0.0, 0.8333, 0.1688], ["Si", 0.0, 0.3333, 0.1688], ["C", 1.0, 0.5, 0.1827], ["C", 0.1667, 0.8333, 0.1827], ["C", 0.0, 0.0, 0.1827], ["C", 0.1667, 0.3333, 0.1827], ["C", 0.3333, 0.6667, 0.1827], ["C", 0.3333, 0.1667, 0.1827], ["C", 0.5, 0.5, 0.1827], ["C", 0.6667, 0.8333, 0.1827], ["C", 0.5, 1.0, 0.1827], ["C", 0.6667, 0.3333, 0.1827], ["C", 0.8333, 0.6667, 0.1827], ["C", 0.8333, 0.1667, 0.1827], ["Si", 1.0, 0.5, 0.225], ["Si", 0.1667, 0.8333, 0.225], ["Si", 0.0, 0.0, 0.225], ["Si", 0.1667, 0.3333, 0.225], ["Si", 0.3333, 0.6667, 0.225], ["Si", 0.3333, 0.1667, 0.225], ["Si", 0.5, 0.5, 0.225], ["Si", 0.6667, 0.8333, 0.225], ["Si", 0.5, 1.0, 0.225], ["Si", 0.6667, 0.3333, 0.225], ["Si", 0.8333, 0.6667, 0.225], ["Si", 0.8333, 0.1667, 0.225], ["C", 0.1667, 0.6667, 0.2391], ["C", 0.3333, 0.0, 0.2391], ["C", 0.1667, 0.1667, 0.2391], ["C", 0.3333, 0.5, 0.2391], ["C", 0.5, 0.8333, 0.2391], ["C", 0.5, 0.3333, 0.2391], ["C", 0.6667, 0.6667, 0.2391], ["C", 0.8333, 0.0, 0.2391], ["C", 0.6667, 0.1667, 0.2391], ["C", 0.8333, 0.5, 0.2391], ["C", 0.0, 0.8333, 0.2391], ["C", 0.0, 0.3333, 0.2391], ["H", 0.1667, 0.6667, 0.263], ["H", 0.3333, 0.0, 0.263], ["H", 0.1667, 0.1667, 0.263], ["H", 0.3333, 0.5, 0.263], ["H", 0.5, 0.8333, 0.263], ["H", 0.5, 0.3333, 0.263], ["H", 0.6667, 0.6667, 0.263], ["H", 0.8333, 0.0, 0.263], ["H", 0.6667, 0.1667, 0.263], ["H", 0.8333, 0.5, 0.263], ["H", 0.0, 0.8333, 0.263], ["H", 0.0, 0.3333, 0.263], ["Al", 0.4733, 0.0879, 0.8775], ["O", 0.6516, 0.1309, 0.7043], ["O", 0.0605, 0.6725, 0.7012], ["Al", 0.6276, 0.5374, 0.7897], ["Al", 0.1249, 0.678, 0.8359], ["Al", 0.0096, 0.3151, 0.9428], ["Lu", 0.0145, 0.2819, 0.879], ["O", 0.3461, 0.8863, 0.696], ["O", 0.6206, 0.4027, 0.8137], ["O", 0.5822, 0.0033, 0.755], ["Lu", 0.3039, 0.5072, 0.8109], ["O", 0.1584, 0.9768, 0.9161], ["O", 0.5004, 0.9471, 0.8634], ["O", 0.405, 0.6222, 0.8552], ["Lu", 0.7467, 0.344, 0.6898], ["O", 0.1623, 0.8607, 0.9628], ["O", 0.5971, 0.9359, 0.8101], ["Lu", 0.981, 0.3722, 0.7841], ["O", 0.8469, 0.8705, 0.6994], ["O", 0.4588, 0.1198, 0.9154], ["Al", 0.8946, 0.6327, 0.7446], ["Al", 0.3506, 0.5263, 0.739], ["O", 0.0075, 0.0076, 0.6483], ["Al", 0.1599, 0.992, 0.7626], ["O", 0.9319, 0.154, 0.9168], ["O", 0.8914, 0.1787, 0.755], ["Al", 0.8268, 0.508, 0.9404], ["Al", 0.4005, 0.7643, 0.8764], ["O", 0.1618, 0.4208, 0.9169], ["O", 0.3607, 0.1678, 0.964], ["Al", 0.851, 0.9996, 0.9409], ["O", 0.3207, 0.9794, 0.7473], ["O", 0.3083, 0.0572, 0.8606], ["Al", 0.1584, 0.0538, 0.8803], ["O", 0.174, 0.9797, 0.6926], ["Al", 0.0196, 0.6757, 0.6633], ["O", 0.1496, 0.2004, 0.864], ["O", 0.4639, 0.4795, 0.9628], ["O", 0.6794, 0.8383, 0.6489], ["O", 0.7928, 0.6322, 0.774], ["O", 0.2386, 0.8279, 0.8152], ["Lu", 0.4014, 0.8611, 0.7811], ["Al", 0.0372, 0.6098, 0.8892], ["O", 0.0041, 0.1554, 0.6973], ["O", 0.4308, 0.4549, 0.7075], ["O", 0.7045, 0.6199, 0.8726], ["O", 0.9606, 0.6237, 0.8535], ["Al", 0.0472, 0.2064, 0.7364], ["O", 0.1515, 0.397, 0.7429], ["O", 0.1597, 0.3267, 0.9655], ["O", 0.4839, 0.4734, 0.762], ["O", 0.577, 0.2696, 0.7546], ["O", 0.9764, 0.9726, 0.9641], ["Al", 0.4873, 0.8179, 0.947], ["Al", 0.5995, 0.2507, 0.7939], ["O", 0.455, 0.0856, 0.8048], ["Al", 0.5194, 0.1021, 0.7322], ["O", 0.2778, 0.6158, 0.7139], ["O", 0.4774, 0.7808, 0.9105], ["O", 0.0019, 0.5186, 0.6471], ["Al", 0.6679, 0.0825, 0.84], ["Al", 0.6929, 0.8431, 0.8149], ["Lu", 0.7285, 0.9907, 0.6867], ["O", 0.9769, 0.5208, 0.7507], ["O", 0.9275, 0.4219, 0.8899], ["Al", 0.4217, 0.334, 0.6753], ["O", 0.1658, 0.3376, 0.6496], ["Al", 0.5793, 0.6485, 0.8546], ["O", 0.5069, 0.4873, 0.6504], ["Al", 0.5176, 0.3085, 0.9321], ["Al", 0.0114, 0.2855, 0.6707], ["O", 0.6877, 0.4221, 0.9127], ["Al", 0.3076, 0.4138, 0.9365], ["Al", 0.3202, 0.9927, 0.6667], ["O", 0.8525, 0.6659, 0.9635], ["O", 0.0002, 0.9216, 0.8609], ["Lu", 0.6709, 0.674, 0.683], ["O", 0.6697, 0.3429, 0.6483], ["O", 0.4776, 0.0065, 0.6483], ["O", 0.9677, 0.3804, 0.6965], ["O", 0.1635, 0.0275, 0.801], ["O", 0.4577, 0.9608, 0.9623], ["O", 0.35, 0.6627, 0.9643], ["O", 0.3642, 0.6421, 0.7721], ["Al", 0.8339, 0.8132, 0.8781], ["O", 0.1365, 0.1163, 0.7439], ["O", 0.5869, 0.6469, 0.8137], ["Al", 0.2897, 0.0093, 0.8225], ["O", 0.9718, 0.667, 0.9184], ["O", 0.7339, 0.528, 0.7164], ["O", 0.5558, 0.7821, 0.6996], ["O", 0.1236, 0.5362, 0.817], ["O", 0.6309, 0.2126, 0.8582], ["O", 0.8593, 0.1606, 0.9652], ["Al", 0.1873, 0.8546, 0.7173], ["Al", 0.5424, 0.3971, 0.7317], ["O", 0.382, 0.3326, 0.9149], ["O", 0.2124, 0.7047, 0.8732], ["O", 0.8459, 0.1768, 0.6502], ["O", 0.9607, 0.4549, 0.9608], ["O", 0.8317, 0.9647, 0.7926], ["O", 0.8564, 0.6728, 0.6505], ["O", 0.3385, 0.6791, 0.6503], ["O", 0.6684, 0.8696, 0.9621], ["O", 0.0524, 0.815, 0.7462], ["O", 0.8537, 0.1376, 0.8464], ["Al", 0.0873, 0.5189, 0.7205], ["O", 0.7093, 0.8393, 0.8543], ["Al", 0.31, 0.0133, 0.9409], ["Al", 0.9957, 0.8323, 0.9377], ["Al", 0.0202, 0.998, 0.6867], ["O", 0.3404, 0.1712, 0.6502], ["O", 0.1254, 0.301, 0.8031], ["Lu", 0.7476, 0.4415, 0.8661], ["Lu", 0.0205, 0.0928, 0.8233], ["Al", 0.7403, 0.0623, 0.7771], ["O", 0.4949, 0.2607, 0.7018], ["Al", 0.3851, 0.7444, 0.6867], ["O", 0.7493, 0.2177, 0.7992], ["O", 0.8569, 0.8616, 0.9165], ["O", 0.1688, 0.8346, 0.6464], ["O", 0.663, 0.3574, 0.9634]]}, "definitions": "The barrier for holes is the channel's valence edge less the insulator's, and that for electrons is the insulator's conduction edge less the channel's. By our own rule, the glass's valence edge passes over one filled level for every 20 anions, which in oxides usually puts it 0.2 to 0.7 eV under the highest, and with nitrogen can put it further. Its conduction edge passes over up to as many empty levels that are spread over fewer than ten atoms.", "run_times": ["r²SCAN and HSE06 on the channel's crystal (8 atoms): 8 s on 16 vCPUs (Intel Xeon).", "melt, quench and vibrations of the glass with PET-MAD, 6 runs (115 atoms): 2,633 to 2,758 s each on 4 vCPUs (AMD EPYC).", "r²SCAN relaxation of the glass in the DFT code, 6 runs (115 atoms): 88 to 269 s each on 16 vCPUs (AMD EPYC).", "levels of the glass in the DFT code, once with HSE06 and twice with dielectric-dependent PBE0, 6 runs (115 atoms): 212 to 676 s each on 16 vCPUs (AMD EPYC, Intel Xeon).", "melt and quench of the insulator on the channel with PET-MAD, 10 runs (290 atoms): 1,516 to 2,910 s each on 16 vCPUs (AMD EPYC).", "r²SCAN relaxation of the stack in the DFT code, 10 runs (386 atoms): 184 to 541 s each on 16 vCPUs (Intel Xeon)."]}